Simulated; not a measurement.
{"formula": "MgAu2Zn3", "space_group": "Immm", "property": "orbital make-up of the electronic states", "method": {"name": "r²SCAN, with Löwdin's projections of the states", "program": "our DFT code", "known_error": "In our tests on 61 crystals, our DFT code and VASP agreed within 0.05 eV on a centre and 1 point on a share nine times in ten, but another choice of orbitals often changes a share by 10 to 60% of itself, and typically moves a centre by 0.1 eV, or by 0.3 for an early metal's d and 0.7 for a metal's p."}, "notes": ["Our DFT code projects the states on free atoms' orbitals, made orthogonal by Löwdin's method, and our own script averages over energy, so counts and shares are approximate.", "A shell's centre is the mean energy of the middle 80% of its filled states, over all its element's atoms, and its marks are the means around their 10% and 90% points. Its count includes its share of the bonds, so a formally empty shell has one too.", "In our tests against measurement (in arXiv:1505.05245 and arXiv:2007.11150), r²SCAN put the d states of Zn and Cd 1.6 to 3.2 eV too high.", "Energies are from the Fermi level, and states are counted down to −12 eV, or −17 for Zn 3d. A shell may have gaps between its marks, so its centre is a mean and needn't be a level. Weight in a distant band can pull a mark far out, and the centre too.", "Densities of states are of both spins, and are converged to about 5%, except beside narrow peaks and in dips. Those at the Fermi level are averaged over about 0.1 eV, so beside a steep edge they take in its tail.", "These states are calculated without spin–orbit coupling, which would split Au 5d."], "caution": "Some of these results are doubtful; see the notes after them.", "values": {"filled_shells": {"Au 5d": {"electrons_per_atom": 9.8, "centre_eV": -5.19, "lower_mark_eV": -6.8, "upper_mark_eV": -4.0}, "Zn 3d": {"electrons_per_atom": 10.0, "centre_eV": -7.63, "lower_mark_eV": -8.1, "upper_mark_eV": -6.8}}, "states_at_the_fermi_level_per_eV_per_atom": 0.29, "mean_states_per_eV_per_atom_in_ranges_from_the_fermi_level": {"−1.5 to 0 eV": 0.28, "−0.3 to 0 eV": 0.29, "0 to 0.3 eV": 0.3, "0 to 1.5 eV": 0.24}, "shares_at_the_fermi_level_percent": {"Au 5d": 6, "Zn 3d": 1, "the rest": 93}, "states_at_the_fermi_level_per_eV_per_atom_of_its_element": {"Au 5d": 0.049, "Zn 3d": 0.005}}, "structure": {"cell": {"a": 3.354, "b": 9.356, "c": 12.911}, "sites": [["Mg", "4i", 0, 0, 0.3589], ["Au", "4g", 0, 0.3524, 0], ["Au", "4j", 0.5, 0, 0.1857], ["Zn", "4h", 0, 0.3642, 0.5], ["Zn", "8l", 0, 0.2191, 0.1749]], "relaxed_in": "r²SCAN", "starting_structure": "a calculated one from the Alexandria database"}, "ground_state": {"method": "r²SCAN", "program": "our DFT code", "energy_above_hull_meV_per_atom": 45, "magnetic_order": "none"}, "notes_on_the_results": {"notes": ["Within 1.5 eV of the Fermi level the density of states, per eV and atom and averaged over about 0.1 eV, is highest (0.30) at −0.20 eV. Within 1.5 eV of the Fermi level it is lowest (0.20) at +0.95 eV.", "The rest of the states lies in shells that aren't named, such as most elements' outer s, or in no orbital, as between the atoms. At the Fermi level it is so large that the named shells are a poor description. Most metals' empty p shells aren't projected on, so their neighbours' counts and shares take in part of that weight.", "The remaining notes are on the crystal's structure and ground state.", "The crystal's relaxation moved far from the starting structure."]}, "run_times": {"this_property": ["Our DFT code, r²SCAN single point with density of states (12 atoms, 11×11×11 k-mesh, 21×21×21 k-mesh for the density of states): 4.4 min on 16 vCPUs (Intel Xeon)."]}}